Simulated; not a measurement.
{"series": "Selective deposition: Mo(cht)(CO)₃ [tricarbonyl(cycloheptatriene)molybdenum], with no inhibitor, on two surfaces. The first is each member in turn, and the second is amorphous SiO₂ with 4.1 OH per nm²", "what_changes": "the first surface", "about": "These values are gathered from the members' own records, and the series may have further members that aren't given here. A pair of members is compared in the methods that have both. The methods disagree on it if two put it in opposite orders, each by more than any stated margin, and it's otherwise too close to tell if one is within that margin. Signs are counted likewise. A percentage is null where the mean size is within the margin. Agreement between methods doesn't show that they're right.", "quantities": [{"quantity": "the precursor's binding energy on the first clean surface less that on the second, in eV, which is negative where the first binds it more strongly", "methods_and_checks": ["Plane-wave PAW DFT, on periodic slabs. Learned potentials quenched any glass and proposed the poses and paths, and r²SCAN+rVV10 refined the lowest, so it gives the structures, bond lengths and charges. The other functionals' energies are single points on those structures, with hybrids only where the slab has a gap. A lower pose or path may exist, and only a few sorts of first reaction were searched. This method's transition states missed our check against measurements: r²SCAN+rVV10 put 18 of 19, mostly of small molecules on silicon and metals, lower against the gas than experiments do, and was off by 0.38 eV on average (76% of their mean size, or 3.7 decades in a rate at 250 °C), and rev-vdW-DF2 by 0.30 eV (59%). A second check judged r²SCAN+rVV10's mean errors by pass marks that we fixed beforehand. Its measurements are mostly of small molecules, and its desorptions mostly of weakly bound ones, near 200 K. The 55 free-energy barriers to desorption from metals were 22% off, mostly too high, which passes, but is no better than guessing one value for all (rev-vdW-DF2 was 30% off, mostly too low, and misses). Without Au and Ag r²SCAN+rVV10's error is 32%, which would miss. The 31 on bare oxides and graphite were 18% off, which passes (rev-vdW-DF2 was 29% off, and misses). The 20 prefactors of desorption were 1.5 decades off, mostly too high, which only just passes, but is no better than guessing one value for all. The 16 free-energy barriers to a first reaction on metals were 26% off, mostly too low, which misses (rev-vdW-DF2 was 26% off, mostly too low, and misses). The 14 free-energy barriers to a layer's decomposition on metals were 51% off, mostly too high, which misses, and is no better than guessing one value for all (rev-vdW-DF2 was 50% off, and misses). The worst was four times too high, in a perfect layer that left its fragments no free site, and 3 more layers gave no value. The 10 chances that a precursor reacts at a collision were 4.2 decades off, too high in 8, which misses, and is no better than guessing one value for all (rev-vdW-DF2 was 4.0 decades off, too high in 8, and misses). About half of those references are our estimates from the dose that saturates a face, whereas the calculation is for its best site. The 12 chances that H₂ or CH₄ reacts at a collision with a metal were 1.6 decades off, too high in 12, which passes (rev-vdW-DF2 was 1.0 decades off, too high in 10, and passes). The 43 full layers' densities were 27% off, which misses. On metals the outcome was right for 42 of 43 molecules that react on heating, and 18 of 27 that leave whole, which misses. Another 5 of its slowest cases hadn't ended. No rate was checked for a precursor of Mo, Ru or Hf, on a native oxide, or for any precursor on a layer. These are calculated steps on ideal slabs, and no forecast of whether or where a film grows, even where the methods agree. A rule that we built on such steps called 22 of 50 published cases of selective deposition rightly (44%), where always saying “no selectivity” gets 25."], "members": [{"member": "Cu₂O(100) with 5.6 bridging OH per nm² (a model of copper's native oxide)", "note": "Its binding on oxidised Cu has these doubts. The loss of its triene wasn't among the sorts that were searched, and might be faster than any that is given. Its binding on SiO₂ has these doubts. The loss of its triene wasn't among the sorts that were searched, and might be faster than any that is given.", "r²SCAN+rVV10": 0.18, "rev-vdW-DF2": 0.27, "optB88-vdW": 0.4, "HSE06-D3(BJ)": 0.2}, {"member": "Si(100)-(2×1), with one H on each dimer atom", "note": "Its binding on H-terminated Si has these doubts. The loss of its triene wasn't among the sorts that were searched, and might be faster than any that is given. Its binding on SiO₂ has these doubts. The loss of its triene wasn't among the sorts that were searched, and might be faster than any that is given. Our H-terminated Si(100) is taken to keep all its H, but a dimer's loss of H₂ costs only 2.2 eV on average in r²SCAN+rVV10. So a hot face has some bare dimers, whose reactions are left out, and can outweigh those that are given.", "r²SCAN+rVV10": 0.6, "rev-vdW-DF2": 0.52, "optB88-vdW": 0.68, "HSE06-D3(BJ)": 0.59, "ωB97M-V": 0.49}, {"member": "TiN(111), with a full layer of O in the places of the next N, and H on one O in three", "note": "Its binding on oxidised TiN has these doubts. The loss of its triene wasn't among the sorts that were searched, and might be faster than any that is given. Its binding on SiO₂ has these doubts. The loss of its triene wasn't among the sorts that were searched, and might be faster than any that is given. Our oxidised TiN ends in a closed, ordered layer, in which each O is bonded to three Ti, with no terminal OH or open Ti. In r²SCAN+rVV10 at 250 °C, eight inhibitors reacted 3 to 26 decades more slowly on it than on our amorphous TiO₂, so a real, disordered oxide on TiN may be far more reactive.", "r²SCAN+rVV10": 0.16, "rev-vdW-DF2": 0.21, "optB88-vdW": 0.33}, {"member": "a disordered RuO₂ layer on Ru(0001), with 3.8 OH per nm² (a model of ruthenium's native oxide)", "note": "Its binding on oxidised Ru has these doubts. One of its paths starts from a minimum at about -1.9 eV in r²SCAN+rVV10, which lies below the bound molecule but wasn't counted as whole. A molecule that settles there is held more firmly, and may face higher barriers, than is given. The lowest pose, at -1.95 eV in r²SCAN+rVV10, has one of the molecule's own bonds open. It isn't taken as the bound molecule, as a reaction's path opens such a bond on its way. That can be easy, and a molecule that settles in that pose is held more firmly, and may face higher barriers, than is given. Its binding on SiO₂ has these doubts. The loss of its triene wasn't among the sorts that were searched, and might be faster than any that is given.", "r²SCAN+rVV10": -0.11, "rev-vdW-DF2": 0.13, "optB88-vdW": 0.21}, {"member": "amorphous MoO₃ with 4.1 OH per nm² (a model of molybdenum's native oxide)", "note": "Its binding on oxidised Mo has these doubts. In r²SCAN+rVV10 the bound molecule closes the slab's gap, so part of an electron has probably moved between them, and the binding may depend more than usual on the cell and the functional. D3's coefficients for Mo switch near these structures, by a step of about 0.18 eV for each such atom, so HSE06-D3(BJ)'s values are less sure. The loss of its triene wasn't among the sorts that were searched, and might be faster than any that is given. No result was reached for scission of one of its C–H bonds, which might be fast. Its binding on SiO₂ has these doubts. The loss of its triene wasn't among the sorts that were searched, and might be faster than any that is given.", "r²SCAN+rVV10": -0.01, "rev-vdW-DF2": 0.04, "optB88-vdW": 0.03, "HSE06-D3(BJ)": 0.25}, {"member": "amorphous Si₃N₄ with 4.3 NH₂ and 4.3 NH per nm²", "note": "Its binding on Si₃N₄ has these doubts. D3's coefficients for Mo switch near these structures, by a step of about 0.12 eV for each such atom, so HSE06-D3(BJ)'s values are less sure. The loss of its triene wasn't among the sorts that were searched, and might be faster than any that is given. Its binding on SiO₂ has these doubts. The loss of its triene wasn't among the sorts that were searched, and might be faster than any that is given.", "r²SCAN+rVV10": 0.23, "rev-vdW-DF2": 0.25, "optB88-vdW": 0.39, "HSE06-D3(BJ)": 0.25, "ωB97M-V": 0.19}, {"member": "amorphous WO₃ with 4.1 OH per nm² (a model of tungsten's native oxide)", "note": "Its binding on oxidised W has these doubts. D3's coefficients for W switch near these structures, by a step of about 0.13 eV for each such atom, so HSE06-D3(BJ)'s values are less sure. The loss of its triene wasn't among the sorts that were searched, and might be faster than any that is given. Its binding on SiO₂ has these doubts. The loss of its triene wasn't among the sorts that were searched, and might be faster than any that is given.", "r²SCAN+rVV10": 0.2, "rev-vdW-DF2": 0.24, "optB88-vdW": 0.34, "HSE06-D3(BJ)": 0.44}, {"member": "bare C54-TiSi₂(001)", "note": "Its binding on TiSi₂(001) has these doubts. The face has rearranged under the bound molecule, in that 1 of its Si–Si bonds parted. The binding includes that, and no barrier to it was searched for. The bound molecule has a bond far longer than in the gas (Mo–C, by 79%), so it's only loosely called whole. Its binding, and the barriers that count from it, are those of a molecule that has already opened or partly come apart. Its binding on SiO₂ has these doubts. The loss of its triene wasn't among the sorts that were searched, and might be faster than any that is given.", "r²SCAN+rVV10": -2.06, "rev-vdW-DF2": -1.95, "optB88-vdW": -1.61}, {"member": "bare Co(0001)", "note": "Its binding on SiO₂ has these doubts. The loss of its triene wasn't among the sorts that were searched, and might be faster than any that is given.", "r²SCAN+rVV10": -1.73, "rev-vdW-DF2": -1.61, "optB88-vdW": -1.06}, {"member": "bare Cu(111)", "note": "Its binding on Cu(111) has these doubts. The bound molecule has a bond far longer than in the gas (Mo–C, by 56%), so it's only loosely called whole. Its binding, and the barriers that count from it, are those of a molecule that has already opened or partly come apart. Its binding on SiO₂ has these doubts. The loss of its triene wasn't among the sorts that were searched, and might be faster than any that is given.", "r²SCAN+rVV10": -0.27, "rev-vdW-DF2": 0.22, "optB88-vdW": 0.53}, {"member": "bare Mo(110)", "note": "Its binding on Mo(110) has these doubts. The bound molecule has a bond far longer than in the gas (Mo–C, by 48%), so it's only loosely called whole. Its binding, and the barriers that count from it, are those of a molecule that has already opened or partly come apart. Its binding on SiO₂ has these doubts. The loss of its triene wasn't among the sorts that were searched, and might be faster than any that is given.", "r²SCAN+rVV10": -4.8, "rev-vdW-DF2": -4.29, "optB88-vdW": -3.56}, {"member": "bare Pt(111)", "note": "Its binding on Pt(111) has these doubts. The bound molecule comes within 2.8 Å of its periodic image, so its energy includes that contact. The bound molecule has a bond far longer than in the gas (Mo–C, by 102%), so it's only loosely called whole. Its binding, and the barriers that count from it, are those of a molecule that has already opened or partly come apart. The search for poses also met a reacted state (Mo(cht)(CO)₃ → MoC₉H₈O₂* + CO*) at about -4.7 eV in r²SCAN+rVV10, below the bound molecule and every product on the surface that is given. No path to it is given, so the molecule may be held more firmly than these values and rates suggest. The program warned of the electronic state or energy of the bound molecule (unconfirmed nonmagnetic state). Its binding on SiO₂ has these doubts. The loss of its triene wasn't among the sorts that were searched, and might be faster than any that is given.", "r²SCAN+rVV10": -3.25, "rev-vdW-DF2": -2.51, "optB88-vdW": -2.07}, {"member": "bare Ru(0001)", "note": "Its binding on Ru(0001) has these doubts. The bound molecule has a bond far longer than in the gas (Mo–C, by 68%), so it's only loosely called whole. Its binding, and the barriers that count from it, are those of a molecule that has already opened or partly come apart. Its binding on SiO₂ has these doubts. The loss of its triene wasn't among the sorts that were searched, and might be faster than any that is given.", "r²SCAN+rVV10": -4.04, "rev-vdW-DF2": -3.4, "optB88-vdW": -2.74}, {"member": "bare TiN(100)", "note": "Its binding on TiN(100) has these doubts. The bound molecule has a bond far longer than in the gas (Mo–C, by 92%), so it's only loosely called whole. Its binding, and the barriers that count from it, are those of a molecule that has already opened or partly come apart. Its binding on SiO₂ has these doubts. The loss of its triene wasn't among the sorts that were searched, and might be faster than any that is given.", "r²SCAN+rVV10": -1.17, "rev-vdW-DF2": -0.82, "optB88-vdW": -0.71}, {"member": "bare cubic TaN(100), distorted", "note": "Its binding on TaN(100) has these doubts. The bound molecule has a bond far longer than in the gas (Mo–C, by 29%), so it's only loosely called whole. The single point of the bound molecule has a force of 0.22 eV/Å, where the run that made its structure had 0.02. That run had no spin, and the single point has moments. The program warned of the electronic state or energy of the bound molecule (changed order). Its binding on SiO₂ has these doubts. The loss of its triene wasn't among the sorts that were searched, and might be faster than any that is given. Our TaN(100) has only three planes, which may be too few. ", "r²SCAN+rVV10": -2.67, "rev-vdW-DF2": -2.19, "optB88-vdW": -2.0}, {"member": "wurtzite CoO(0001) with 5.7 bridging OH per nm² (a model of cobalt's native oxide)", "note": "Its binding on oxidised Co has these doubts. The face has rearranged under the bound molecule, in that 2 of its Co–O bonds parted. The binding includes that, and no barrier to it was searched for. The bound molecule has a bond far longer than in the gas (Mo–C, by 88%), so it's only loosely called whole. Its binding, and the barriers that count from it, are those of a molecule that has already opened or partly come apart. D3's coefficients for Mo switch near these structures, by a step of about 0.13 eV for each such atom, so HSE06-D3(BJ)'s values are less sure. The loss of its triene wasn't among the sorts that were searched, and might be faster than any that is given. Its binding on SiO₂ has these doubts. The loss of its triene wasn't among the sorts that were searched, and might be faster than any that is given. On the cobalt oxide, rev-vdW-DF2 and optB88-vdW nearly close the slab's gap (to 0.1 and 0.2 eV, against 0.9 in r²SCAN+rVV10 and 2.6 in HSE06-D3(BJ)), so their values there deserve less trust. For two layers' loss by heat they put the products 0.4 to 1.1 eV (18 to 36%) below r²SCAN+rVV10's, where HSE06-D3(BJ) put them 0.3 eV above.", "r²SCAN+rVV10": -0.18, "rev-vdW-DF2": -0.03, "optB88-vdW": -0.05, "HSE06-D3(BJ)": 0.02}], "agreement": {"margin": 0.05, "all methods": {"on_each_member's_sign": {"agree": 12, "disagree": 2, "too_close_to_tell": 2}, "on_each_pair's_order": {"agree": 104, "disagree": 9, "too_close_to_tell": 7}}, "rev-vdW-DF2 against r²SCAN+rVV10": {"on_each_member's_sign": {"agree": 12, "disagree": 2, "too_close_to_tell": 2}, "on_each_pair's_order": {"agree": 106, "disagree": 4, "too_close_to_tell": 10}, "mean_difference": 0.25, "mean_absolute_difference_as_percent_of_the_mean_size": 19.2, "mean_absolute_difference_in_changes_between_members_as_percent_of_their_mean_size": 15.0}, "optB88-vdW against r²SCAN+rVV10": {"on_each_member's_sign": {"agree": 12, "disagree": 2, "too_close_to_tell": 2}, "on_each_pair's_order": {"agree": 107, "disagree": 8, "too_close_to_tell": 5}, "mean_difference": 0.502, "mean_absolute_difference_as_percent_of_the_mean_size": 37.1, "mean_absolute_difference_in_changes_between_members_as_percent_of_their_mean_size": 25.7}, "HSE06-D3(BJ) against r²SCAN+rVV10": {"on_each_member's_sign": {"agree": 4, "disagree": 0, "too_close_to_tell": 2}, "on_each_pair's_order": {"agree": 10, "disagree": 0, "too_close_to_tell": 5}, "mean_difference": 0.122, "mean_absolute_difference_as_percent_of_the_mean_size": 53.6, "mean_absolute_difference_in_changes_between_members_as_percent_of_their_mean_size": 47.2}, "ωB97M-V against r²SCAN+rVV10": {"on_each_member's_sign": {"agree": 2, "disagree": 0}, "on_each_pair's_order": {"agree": 1, "disagree": 0}, "mean_difference": -0.075, "mean_absolute_difference_as_percent_of_the_mean_size": 18.1, "mean_absolute_difference_in_changes_between_members_as_percent_of_their_mean_size": 18.9}}}]}